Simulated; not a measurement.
{"formula": "MgB2C2", "space_group": "Pnnm", "property": "Seebeck coefficient against doping and temperature", "of": {"carriers": "holes"}, "method": {"name": "Boltzmann equation at a constant relaxation time, on HSE06's bands with spin–orbit coupling, as our own script fitted them to its levels and r²SCAN's", "program": "The DFT code and BoltzTraP2 26.3.1", "known_error": "In our only tests with gaps over 1 eV in r²SCAN, on three oxides and TiCoSb, whose gaps reach 2.2 eV, it fell short of all 14 measured coefficients, typically by a third."}, "notes": ["BoltzTraP2 interpolated the bands from 583 k-points that symmetry leaves distinct, and misses further points near the edges by about 3 meV.", "Each mass is that of one parabolic band with as many holes and the same conductivity or Seebeck coefficient.", "The values without an axis are for grains of all orientations side by side.", "While one sign of carrier conducts, the coefficient depends on how the relaxation time changes with energy, and not on its length. The second set of values has scattering in proportion to the density of states, which in doped crystals missed measurements by more, nearly always falling short, and sometimes had the wrong sign.", "Doping only moves the Fermi level in the static crystal's bands, which is crude at 10²¹ per cm³. Phonon drag and polarons are left out, and whether the crystal can be so doped or so heated isn't calculated.", "The remaining notes are on the crystal's structure and ground state.", "The gap in r²SCAN is typically 20 to 30% too narrow, by our tests."], "structure": {"cell": {"a": 4.616, "b": 7.204, "c": 2.766}, "sites": [["Mg", "2a", 0, 0, 0], ["B", "4g", 0.3819, 0.23, 0], ["C", "4g", 0.2869, 0.7205, 0]], "relaxed_in": "r²SCAN", "starting_structure": "a calculated one from the Materials Project"}, "values": {"net_doping_per_cm3": [1e+18, 1e+19, 1e+20, 1e+21], "seebeck_coefficient_microvolt_per_K": {"300 K": [494, 299, 129, 45], "600 K": [599, 402, 217, 98], "900 K": [676, 479, 289, 150]}, "seebeck_coefficient_with_scattering_by_density_of_states_microvolt_per_K": {"300 K": [436, 243, 85, 14], "600 K": [533, 336, 155, 31], "900 K": [591, 394, 204, 56]}, "seebeck_coefficient_by_axis_microvolt_per_K": {"a": {"300 K": [494, 299, 130, 53], "600 K": [606, 409, 225, 106], "900 K": [688, 490, 301, 157]}, "b": {"300 K": [494, 299, 129, 16], "600 K": [591, 394, 206, 60], "900 K": [650, 452, 259, 110]}, "c": {"300 K": [494, 299, 127, 41], "600 K": [594, 397, 211, 97], "900 K": [670, 472, 282, 150]}}, "conductivity_over_relaxation_time_1e18_per_ohm_m_s": {"300 K": [0.032, 0.32, 3.1, 29], "600 K": [0.03, 0.3, 3.0, 29], "900 K": [0.03, 0.3, 2.9, 29]}, "conductivity_over_relaxation_time_by_axis_1e18_per_ohm_m_s": {"a": {"300 K": [0.042, 0.42, 4.0, 44], "600 K": [0.041, 0.4, 4.0, 44], "900 K": [0.041, 0.41, 4.2, 44]}, "b": {"300 K": [0.011, 0.11, 1.0, 7.6], "600 K": [0.01, 0.1, 0.99, 7.3], "900 K": [0.0092, 0.091, 0.89, 6.8]}, "c": {"300 K": [0.043, 0.43, 4.1, 34], "600 K": [0.04, 0.4, 3.9, 35], "900 K": [0.038, 0.38, 3.8, 35]}}, "fermi_level_below_the_valence_band_top_eV": {"300 K": [-0.08, -0.02, 0.07, 0.3], "600 K": [-0.22, -0.1, 0.03, 0.28], "900 K": [-0.39, -0.21, -0.02, 0.25]}, "conductivity_mass_in_electron_masses": {"300 K": [0.88, 0.88, 0.92, 0.98], "600 K": [0.93, 0.93, 0.95, 0.98], "900 K": [0.95, 0.95, 0.96, 0.98]}, "seebeck_mass_in_electron_masses": {"300 K": [1.0, 1.0, 1.1, 1.5], "600 K": [1.1, 1.1, 1.2, 1.8], "900 K": [1.4, 1.4, 1.4, 2.0]}, "highest_power_factor_over_relaxation_time_1e10_W_per_m_K2_s": {"300 K": 5.8, "600 K": 28, "900 K": 65}, "doping_at_that_power_factor_per_cm3": {"300 K": 1e+21, "600 K": 1e+21, "900 K": 1e+21}, "seebeck_coefficient_at_that_power_factor_microvolt_per_K": {"300 K": 45, "600 K": 98, "900 K": 150}, "with_a_coefficient_of_at_least_100_microvolt_per_K": {"highest_power_factor_over_relaxation_time_1e10_W_per_m_K2_s": {"300 K": 5.1, "600 K": 26}, "doping_at_that_power_factor_per_cm3": {"300 K": 2e+20, "600 K": 9e+20}, "seebeck_coefficient_at_that_power_factor_microvolt_per_K": {"300 K": 104, "600 K": 101}}, "gap_of_these_bands_eV": 2.25}, "ground_state": {"method": "r²SCAN", "program": "dft", "energy_above_hull_meV_per_atom": 0, "magnetic_order": "none"}, "notes_on_the_results": {"notes": ["The bands are r²SCAN's, corrected by a fit to HSE06's own levels at 90 k-points. Near the edges the fit misses a point that is left out of it by about 12 meV, on average.", "The bands have a gap of 2.25 eV, against a gap of 1.58 eV in r²SCAN with spin–orbit coupling.", "Within 0.3 eV of their top, the valence bands have maxima at Γ (one valley).", "The highest power factor is sought among the dopings of 10¹⁷ to 10²¹ per cm³ that give the coefficient the carriers' own sign, and leave the Fermi level within 0.5 eV of the gap. At 300, 600 and 900 K it is still rising at one of those limits. At 300 and 600 K its coefficient is under 100 μV/K in size, so the carriers' own conduction of heat would leave a poor thermoelectric."]}, "run_times": {"this_property": ["r²SCAN+SOC single point with band energies, 6 runs (10 atoms, 96 k-points): from 6 s (bands at 22 k-points) to 13 s (bands at 145 k-points) on 16 vCPUs, summing to 59 s.", "r²SCAN+SOC single point with band energies, 2 runs (10 atoms, 96 k-points): 9 s (bands at 10 k-points) and 10 s (bands at 6 k-points) on 4 vCPUs (AMD EPYC).", "Gaussian-process model of a hybrid's correction to the bands, 4 runs: 1 to 2 s each on 4 vCPUs (AMD EPYC), summing to 7 s.", "HSE06+SOC single point with band energies, 3 runs (10 atoms, 72 k-points, light settings): from 29 s (bands at 20 k-points) to 33 s (bands at 28 k-points) on 16 vCPUs (AMD EPYC), summing to 92 s.", "BoltzTraP2, band interpolation and Boltzmann transport (10 atoms, 8 bands, 583 irreducible k-points): 35 s on 4 vCPUs (AMD EPYC).", "BoltzTraP2, band interpolation and search for valleys (10 atoms, 8 bands, 583 irreducible k-points): 38 s on 4 vCPUs (AMD EPYC).", "Together these used 47 vCPU-minutes."]}}